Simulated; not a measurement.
{"subject": "Segregation of Si in place of Ni to the metastable form of the coincidence interface of NiAl(110) with N-terminated wurtzite AlN(000-1)", "series": ["Guests in place of Ni at the metastable form of the coincidence interface of NiAl(110) with N-terminated wurtzite AlN(000-1), in which the guest changes", "Si in place of Ni at the interfaces of NiAl (CsCl type), in which the other material or the faces that meet changes"], "method": "Plane-wave PAW r²SCAN, at a cutoff of 510 eV, with no spin–orbit coupling, zero-point energy or entropy. The periodic cell has 196 sites and one guest for every 0.93 nm² of the interface, 8.1 Å from its images. Its size is fixed, and its second interface, whose atoms are held, is 14.2 Å away across the NiAl. The learned potential PET-MAD proposed forms at the interface from 69 starts. r²SCAN relaxed 7 of those forms, mostly the likeliest to be lowest. The perfect crystal, in a cell of 128 sites, was searched likewise. Throughout, the perfect crystal included, the guest replaces one Ni atom. It may prefer another sort of site, which isn't compared here. A guest beside a vacancy wasn't tried, and a large one may lie lower there. Nor was it tried on the sites of the AlN or inside that, where it may lie lower. Relaxations ran to 0.015 eV/Å, looser than the program's default, on 4 k-points with a Gaussian smearing of 0.25 eV. Each energy is a single point on 26 k-points, at a smearing of 0.15 eV, with a search for lower electronic states, extrapolated to no smearing. In those the program solves a few k-points and interpolates to the rest, which isn't its default, and the search's trials take a coarser mesh. The other cells' meshes are about as dense. The other methods are such single points on r²SCAN's lowest structures, scaled to their own volume of NiAl: PBEsol (480 eV, lengths × 0.9993) and RPBE (480 eV, lengths × 1.0186). Neighbours are an element's atoms up to 1.25 times as far as its nearest. A segregation energy is a form's energy less that of the guest's lowest form in the perfect crystal, so a negative one means that the interface binds it. Whether the guest would dissolve or precipitate isn't tested.", "known_errors": "In our tests on 6 cases at interfaces, twice the area moved the lowest segregation energy by 0.04 eV on average (8% of the mean size, and at most 0.11 eV), and the change in the work of separation by 0.07 eV on average (8% of the mean size, and at most 0.18 eV). Harder searches on other potentials found a form over 0.05 eV lower, in the bulk or at the interface, in none of 20 random cases, and on the faces in 4 of 20. None of those tests had a compound wire or SiO2. ", "lab_check": "Too few measurements could be compared to pass or fail our segregation energies at interfaces. Against the only one, a loosely measured enthalpy at Al's interface with Al₂O₃, r²SCAN bound the guest too weakly, by 57% of the measured size.", "clean_interface": {"method": "r²SCAN", "surface_cells_of_wire_and_partner": [8, 11], "angle_between_their_shortest_lattice_vectors_deg": 12.4, "wire_strain_percent": 0, "partner_principal_strains_percent": [3.7, -2.7], "wire_thickness_A": 14.2, "partner_thickness_A": 10.2, "wire_atoms_in_a_full_layer": 16, "wire_atoms_added_at_the_interface": -4, "wires_outer_layers": [{"atoms": 12, "spacing_from_the_partners_first_layer_A": 1.83}], "pairs_across_the_interface": {"Al-Al": {"shortest_A": 2.63, "within_2.9_A": {"pairs_per_nm2": 5.4, "mean_A": 2.78}}, "Al-N": {"shortest_A": 1.88, "within_2.3_A": {"pairs_per_nm2": 7.5, "mean_A": 1.98}}, "Ni-Al": {"shortest_A": 2.69, "within_2.94_A": {"pairs_per_nm2": 6.5, "mean_A": 2.8}}, "Ni-N": {"shortest_A": 1.95, "within_2.34_A": {"pairs_per_nm2": 6.5, "mean_A": 2.01}}}, "work_of_separation_J_m2": 3.93, "parted_face": "The faces keep the interface's own arrangement or number of atoms, so they aren't both perfect.", "work_of_adhesion_against_a_perfect_face_J_m2": 3.37, "work_of_parting_one_layer_within_the_wire_J_m2": 3.3, "found_by": "learned potentials' searches over translations and the number of the wire's formula units, with the lowest forms relaxed in r²SCAN. The orientation and termination were chosen, and the interface was kept sharp.", "antisites": "The clean interface already has Ni near a site of the crystal's Al (0.9 Å from the plane). Sites here are named by their atoms in the clean cell. So a guest or vacancy in such an atom's place is really on the other sublattice, and its binding includes that antisite's removal, while the other element in its place restores the crystal's order."}, "doubts": ["Some of these results are doubtful; see the notes after them."], "in_the_perfect_crystal": [{"form": "in place of Ni", "r²SCAN": {"site_without_the_guest": {"neighbours": "8 Al at a mean 2.48 Å and 6 Ni at a mean 2.86 Å", "Voronoi_volume_A3": 11.7}, "guest_to_neighbours_A": {"Al": [2.57, 2.57, 2.57, 2.57, 2.57, 2.57, 2.57, 2.58], "Ni": [2.82, 2.82, 2.82, 2.83, 2.83, 2.83]}, "guest_Voronoi_volume_A3": 12.6, "largest_move_of_the_host_A": 0.1, "guest_Bader_charge_e": -1.78}}], "at_the_interface": [{"form": "in place of Ni, 0.9 Å from the plane (the roomiest site)", "such_places_per_nm2": 1.08, "r²SCAN": {"site_without_the_guest": {"neighbours": "1 N at a mean 1.96 Å, 4 Al at a mean 2.61 Å and 3 Ni at a mean 2.53 Å", "Voronoi_volume_A3": 14.4}, "guest_to_neighbours_A": {"N": [1.85], "Ni": [2.27, 2.29, 2.31]}, "guest_Voronoi_volume_A3": 13.6, "largest_move_of_the_host_A": 0.28, "guest_Bader_charge_e": 0.46, "segregation_energy_eV": -2.69}}, {"form": "in place of Ni, 0.9 Å from the plane", "such_places_per_nm2": 1.08, "r²SCAN": {"site_without_the_guest": {"neighbours": "1 N at a mean 1.95 Å, 5 Al at a mean 2.53 Å and 3 Ni at a mean 2.66 Å", "Voronoi_volume_A3": 13.3}, "guest_off_that_site_A": 1.21, "guest_to_neighbours_A": {"N": [1.85], "Ni": [2.25, 2.25, 2.41], "Al": [2.54, 2.74, 2.78, 3.01]}, "guest_Voronoi_volume_A3": 13.8, "largest_move_of_the_host_A": 0.93, "guest_Bader_charge_e": 0.49, "segregation_energy_eV": -2.46}}, {"form": "off its site, 1.7 Å from the plane, with one Ni site left empty 1.5 Å away", "such_places_per_nm2": 1.08, "r²SCAN": {"site_without_the_guest": {"neighbours": "7 Al at a mean 2.47 Å and 6 Ni at a mean 2.73 Å", "Voronoi_volume_A3": 11.6}, "guest_off_that_site_A": 1.54, "guest_to_neighbours_A": {"Ni": [2.16, 2.2, 2.26], "Al": [2.48, 2.54, 2.56]}, "guest_Voronoi_volume_A3": 14.8, "largest_move_of_the_host_A": 1.27, "guest_Bader_charge_e": -0.35, "segregation_energy_eV": -1.73}}, {"form": "in place of Ni, 0.9 Å from the plane", "such_places_per_nm2": 1.08, "r²SCAN": {"site_without_the_guest": {"neighbours": "1 N at a mean 1.98 Å, 7 Al at a mean 2.63 Å and 3 Ni at a mean 2.82 Å", "Voronoi_volume_A3": 12.8}, "guest_to_neighbours_A": {"N": [1.83], "Ni": [2.34, 2.38, 2.77], "Al": [2.5, 2.62, 2.7, 2.85, 2.91, 3.01]}, "guest_Voronoi_volume_A3": 13.1, "largest_move_of_the_host_A": 0.46, "guest_Bader_charge_e": 0.13, "segregation_energy_eV": -1.62}}, {"form": "in place of Ni, 0.9 Å from the plane", "such_places_per_nm2": 1.08, "r²SCAN": {"site_without_the_guest": {"neighbours": "1 N at a mean 1.98 Å, 7 Al at a mean 2.60 Å and 4 Ni at a mean 2.90 Å", "Voronoi_volume_A3": 12.2}, "guest_off_that_site_A": 0.5, "guest_to_neighbours_A": {"N": [1.77], "Ni": [2.23, 2.28]}, "guest_Voronoi_volume_A3": 13.1, "largest_move_of_the_host_A": 0.68, "guest_Bader_charge_e": 0.51, "segregation_energy_eV": -1.61}}, {"form": "in place of Ni, 1.7 Å from the plane", "such_places_per_nm2": 1.08, "r²SCAN": {"site_without_the_guest": {"neighbours": "8 Al at a mean 2.53 Å and 6 Ni at a mean 2.85 Å", "Voronoi_volume_A3": 12.1}, "guest_off_that_site_A": 1.36, "guest_to_neighbours_A": {"Ni": [2.21, 2.22, 2.25], "Al": [2.47, 2.51, 2.73, 2.83]}, "guest_Voronoi_volume_A3": 14.7, "largest_move_of_the_host_A": 1.7, "guest_Bader_charge_e": -0.2, "segregation_energy_eV": -1.5}}, {"form": "in place of Ni, 3.0 Å from the plane (the tightest site)", "such_places_per_nm2": 1.08, "r²SCAN": {"site_without_the_guest": {"neighbours": "7 Al at a mean 2.44 Å and 5 Ni at a mean 2.72 Å", "Voronoi_volume_A3": 11.5}, "guest_off_that_site_A": 0.36, "guest_to_neighbours_A": {"Ni": [2.21, 2.4, 2.72], "Al": [2.49, 2.5, 2.53, 2.55, 2.59, 2.71, 2.74]}, "guest_Voronoi_volume_A3": 12.5, "largest_move_of_the_host_A": 0.27, "guest_Bader_charge_e": -1.55, "segregation_energy_eV": -0.7}}], "lowest_form": {"segregation_energy_eV": {"r²SCAN": -2.69, "PBEsol": -2.57, "RPBE": -2.36}, "agreement": "The methods agree on the sign. In r²SCAN, PBEsol and RPBE the interface binds the guest. They span 0.33 eV, or 12% of the largest."}, "cohesion": {"method": "The cell is parted between its two materials by 13 Å of vacuum, with a dipole correction, and relaxed. The change in the work of separation is the guest's energy on the faces less that in its lowest form at the interface (Rice and Wang's measure), so a positive one strengthens it and a negative one embrittles it. This is ideal brittle parting, with no plasticity, and it matters only as far as the guest gathers there. r²SCAN relaxed 3 of the potential's forms on the faces. The two materials stay joined at the cell's second interface.", "lab_check": "This sort missed its lab check, of the sign of a guest's effect on adhesion. With the guest in the lowest form that counted on either face, r²SCAN (in some cases r²SCAN+rVV10) had the right sign in 12 of 13 cases where it lowers a measured adhesion, and in 6 of 11 where it raises one (3 of 11 before we found values on oxides' faces unsound, and stopped counting them). With the guest kept on the wire's face those were 9 of 13 and 9 of 11. Most of the measurements are loose, and a bare face can be far more reactive than a real one.", "doubts": ["Some of these results are doubtful; see the notes after them."], "with_the_guest_on_the_face_of_the_wire": {"form": "in place of Ni, 0.2 Å beneath the outermost plane of the face of NiAl", "r²SCAN": {"site_without_the_guest": {"neighbours": "3 Ni at a mean 2.43 Å and 4 Al at a mean 2.71 Å"}, "guest_to_neighbours_A": {"Ni": [2.31, 2.33, 2.4], "Al": [2.55, 2.72, 2.98, 3.09]}, "largest_move_of_the_host_A": 0.13, "guest_Bader_charge_e": -0.47, "change_in_work_function_eV": 0.09, "segregation_energy_eV": -3.39}, "change_in_work_of_separation_eV_per_guest": {"r²SCAN": -0.7, "PBEsol": -0.62, "RPBE": -0.52}}, "with_the_guest_on_the_face_of_the_other_material": {"form": "0.7 Å beyond the outermost plane of the face of AlN, with one Ni site left empty on the other face", "r²SCAN": {"site_without_the_guest": {"neighbours": "3 Ni at a mean 2.43 Å and 4 Al at a mean 2.71 Å"}, "guest_to_neighbours_A": {"N": [1.68, 1.7, 1.7]}, "largest_move_of_the_host_A": 0.4, "guest_Bader_charge_e": 2.84, "change_in_work_function_eV": -0.29}}, "notes_on_the_results": {"doubts": ["In r²SCAN, PBEsol and RPBE, on the faces, the cell without the guest is magnetic, and the guest can change its moments.", "The clean NiAl parts more easily within itself, so this isn't where the joint would break, and its own atoms may also gain by staying on the other face.", "So its faces are metastable, and the value of a guest that disturbs them is unsure by up to about 0.6 eV."]}}, "structure": {"about": "The lowest form at the interface, relaxed in r²SCAN, in Å, from the guest outwards. The interface is normal to z.", "cell": [[0.0, 8.099, 0.0], [-11.454, 0.0, 0.0], [0.189, -0.338, 24.454]], "atoms": "Si 0.00 0.00 0.00; N -0.23 0.72 1.69; Ni -1.32 -0.44 -1.80; Ni 1.18 -1.96 0.07; Ni 1.41 -0.34 -1.81; Al 0.08 1.70 -1.92; Al -0.61 -1.00 2.48; Al -2.63 -0.87 0.12; Al 2.94 -0.34 0.11; N 0.76 -2.16 1.96; Al 1.49 1.28 2.37; Al 0.03 -2.50 -1.94; N -2.39 -1.32 1.94; N 2.85 0.06 1.96; Al -1.68 1.96 2.35; Al -2.70 1.54 -1.93; Al 2.91 1.59 -1.89; Al 2.50 -1.72 2.51; Al 0.08 -0.47 -3.91; N 1.86 3.05 1.78; Al 2.80 -2.42 -1.87; Al -2.74 -2.56 -1.95; N -3.43 1.53 1.94; Ni -3.96 1.52 0.02; Al -2.25 3.62 -0.02; Al 2.41 3.57 0.02; N -1.43 3.73 1.72; Ni -1.30 3.59 -2.15; Ni 1.43 3.66 -2.08; Ni -1.34 1.55 -3.96; Ni 1.52 1.53 -3.90; N -0.62 -0.96 4.36; Ni -4.12 -0.54 -1.76; Al -3.77 -0.17 2.57; Al 0.38 -3.92 2.32; N 1.44 1.26 4.29; Ni 4.39 -0.45 -1.77; Ni 4.48 1.59 -0.04; Al -2.79 -0.48 -3.90; Al -2.76 -3.13 2.41; Ni -1.35 -2.50 -3.96; Al 2.95 -0.46 -3.87; Ni 4.14 -2.64 0.05; Ni 1.52 -2.51 -3.97; N -1.65 1.96 4.28; Al -0.29 0.80 4.93; Ni -4.18 -2.76 -0.04; N 3.90 -2.86 2.01; Al 4.59 0.58 2.49; N 2.50 -1.70 4.40; Al 0.10 3.58 -4.08; Al 0.75 -2.17 4.92; Al 3.57 3.50 2.52; Al -5.58 -0.57 0.16; Al -2.36 -1.42 4.95; Al 2.82 0.07 4.93; Ni -4.12 3.49 -1.83; N 4.96 2.35 1.86; N -3.75 -0.22 4.44; N 0.40 -3.93 4.27; Ni 4.25 3.59 -1.81; N -5.50 -0.63 2.04; Ni -4.22 1.57 -3.94; N -2.71 -3.17 4.32; Al -4.74 2.71 2.54; Al 1.77 3.01 4.91; Al -2.82 3.58 -3.99; Al -5.56 1.54 -1.89; Ni 4.40 1.56 -3.88; Ni -1.36 -0.48 -5.91; N -4.52 -3.61 1.87; Al 2.96 3.57 -3.95; Ni 1.54 -0.51 -5.91; Al 0.11 1.53 -5.97; Al -3.39 1.54 4.96; Ni -4.25 -2.50 -3.88; Al -1.33 3.72 4.89; Ni 4.36 -2.49 -3.86; N 4.58 0.54 4.40; Al 0.07 -2.50 -5.98; Al -5.70 -2.54 -1.85; Al 5.61 -2.40 2.52; N 3.54 3.45 4.39; Al -5.70 3.55 0.22; Al -2.79 1.54 -5.96; Al 2.96 1.54 -5.94; Al -5.64 -0.48 -3.85; N -0.31 0.82 6.82; Al 3.87 -2.88 4.97; Al -2.80 -2.50 -5.96; N -4.78 2.73 4.40; Al 2.97 -2.51 -5.94; Ni -1.37 3.56 -6.02; Ni 1.55 3.57 -6.02; N 0.74 -2.14 6.83; Ni -4.24 -0.46 -5.93; Al 4.92 2.28 4.99; N -2.36 -1.40 6.85; N 2.81 0.09 6.83; Ni 4.39 -0.49 -5.92; Al -5.50 -0.66 4.97; Al -0.62 -0.94 7.43; N 5.63 -2.43 4.42; Al -4.45 -3.61 4.96; Al 1.43 1.28 7.39; N 1.78 3.03 6.82; Al -5.66 3.58 -3.87; N -3.41 1.57 6.86; N -1.34 3.75 6.80; Al -1.67 2.01 7.45; Al 0.09 -0.49 -7.93; Al 2.48 -1.67 7.43; Ni -4.24 3.57 -5.97; Ni 4.39 3.57 -5.96; Ni -1.34 1.54 -7.97; Ni 1.54 1.54 -8.00; Al -3.74 -0.20 7.42; Al -5.66 1.54 -5.94; Al 0.40 -3.89 7.40; N 3.86 -2.86 6.86; Al -2.78 -0.49 -7.95; Al 2.95 -0.48 -7.94; Ni 1.52 -2.51 -7.97; Al -2.71 -3.16 7.40; Ni -1.35 -2.52 -8.00; Al -5.65 -2.50 -5.92; Al 4.56 0.55 7.40; Al 0.09 3.56 -8.00; N 4.91 2.31 6.88; N -5.50 -0.64 6.87; N -4.46 -3.60 6.85; Al 3.52 3.49 7.44; Ni -4.23 1.53 -7.98; Al -2.79 3.56 -7.99; Al 2.96 3.56 -7.98; Ni 4.37 1.54 -8.00; Al -4.79 2.75 7.47; Ni -4.22 -2.52 -7.99; N -0.60 -0.96 9.34; Ni 4.38 -2.51 -7.96; N 1.43 1.25 9.28; Al 5.61 -2.41 7.43; N -1.67 2.00 9.35; Al -5.65 -0.49 -7.96; N 2.49 -1.68 9.35; Al -0.29 0.81 9.99; Ni -1.31 -0.50 -9.94; N -3.73 -0.23 9.33; Ni 1.51 -0.51 -9.93; N 0.41 -3.92 9.30; Al 0.13 1.52 -10.04; N -2.72 -3.19 9.28; Al 0.76 -2.20 9.99; Al -2.35 -1.47 9.89; Al 2.81 0.10 9.89; Al 0.07 -2.53 -10.04; N 4.56 0.52 9.29; Al -5.65 3.56 -7.98; Al -2.76 1.52 -10.00; Al 1.77 2.98 9.89; N 3.52 3.46 9.35; Al 2.94 1.54 -10.08; Ni -1.33 3.52 -10.00; Al -3.40 1.51 10.02; Al -1.34 3.78 9.92; Al -2.76 -2.53 -10.04; Al 2.94 -2.52 -10.00; Ni 1.53 3.57 -10.00; Ni -4.20 -0.50 -9.96; Ni 4.35 -0.49 -9.97; N -4.80 2.73 9.38; Al 3.86 -2.87 10.02; N 5.60 -2.43 9.32; Al -5.50 -0.66 9.82; Al 4.90 2.25 9.95; Ni -4.22 3.54 -9.97; Ni 4.36 3.57 -9.97; Al -4.46 -3.58 9.97; Al -5.67 1.53 -10.03; Al -5.64 -2.52 -10.01; Al 0.10 -0.51 -11.98; Ni -1.28 1.49 -12.02; Al -2.76 -0.50 -11.93; Al 2.94 -0.51 -11.96; Ni 1.74 1.20 12.18; Ni 1.48 -2.52 -12.05; Al 0.09 3.54 -12.01; Ni -1.35 -2.57 -12.19; Ni -4.17 1.53 -11.98; Al -2.79 3.53 -11.98; Al 2.98 3.57 -12.04; Ni 4.33 -2.51 -11.99; Ni 4.39 1.54 -12.16; Ni -4.22 -2.54 -12.07; Al -5.63 -0.50 -11.92; Al -5.64 3.56 -12.00"}, "notes_on_the_results": {"doubts": ["The clean interface is only metastable. "]}, "run_times": ["relaxations with the learned potential PET-MAD, which propose the guest's sites, 3 runs (128 to 196 atoms): 78 to 333 s each on 16 vCPUs (AMD EPYC, Intel Xeon).", "r²SCAN relaxation, 16 runs (128 to 196 atoms): 128 to 633 s each on 8 vCPUs (AMD EPYC, AMD EPYC 9755, Intel Xeon).", "r²SCAN single point, with a search for lower electronic states, in the DFT code, 2 runs (128 to 196 atoms): 36 to 162 s each on one H200.", "r²SCAN single point, with a search for lower electronic states, in the DFT code, 9 runs (128 to 196 atoms): 271 to 1,295 s each on 16 vCPUs (AMD EPYC, Intel Xeon).", "PBEsol stresses of the perfect crystal, for its lattice, in the DFT code (2 atoms): 5 s on 16 vCPUs (AMD EPYC).", "PBEsol single point, with a search for lower electronic states, in the DFT code, 2 runs (128 to 196 atoms): 130 to 308 s each on 16 vCPUs (AMD EPYC, Intel Xeon).", "PBEsol single point, with a search for lower electronic states, in the DFT code, 3 runs (128 to 196 atoms): 19 to 79 s each on one H200.", "RPBE stresses of the perfect crystal, for its lattice, in the DFT code (2 atoms): 7 s on 16 vCPUs (AMD EPYC).", "RPBE single point, with a search for lower electronic states, in the DFT code, 2 runs (128 to 196 atoms): 95 to 1,602 s each on 16 vCPUs (AMD EPYC, Intel Xeon).", "RPBE single point, with a search for lower electronic states, in the DFT code, 3 runs (128 to 196 atoms): 23 to 97 s each on one H100.", "RPBE single point, with a search for lower electronic states, in the DFT code, 2 runs (196 atoms): 23 to 96 s each on one H200.", "r²SCAN relaxation (196 atoms): 29 s on one H200.", "r²SCAN relaxation, 4 runs (196 atoms): 664 to 1,882 s each on 16 vCPUs (AMD EPYC, Intel Xeon, Intel Xeon 6975P-C).", "r²SCAN relaxation (196 atoms): 55 s on one H100.", "r²SCAN single point, with a search for lower electronic states, in the DFT code, 2 runs (196 atoms): 102 to 151 s each on one H100.", "PBEsol single point, with a search for lower electronic states, in the DFT code, 2 runs (196 atoms): 61 to 91 s each on one H100."]}